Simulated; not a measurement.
{"formula": "Y4Mg2C", "space_group": "Cmmm", "property": "surface energy and work function", "of": {"face": "(1 1 0)", "termination": "half a plane of Y, with Mg at 0.82 Å beneath it as cut"}, "method": {"name": "r²SCAN on a slab", "program": "dft", "known_error": "In our r²SCAN tests, work functions were 0.2 eV too low on average and up to 0.7 (37 faces of 16 crystals), and five elements' mean surface energies within 21% of measurement; compounds' are untested."}, "notes": ["The surface stress is rough: in our test on one face of a metal, it went from 0.8 to 1.9 N/m with the mesh and the thickness.", "The cut leaves half of one plane on each side, and a face that ends in a whole plane can have very different values.", "The cut breaks 20.8 Y–Mg (3.54 to 3.56 Å), 13.0 Y–Y (3.45 to 3.54 Å), 2.6 Mg–Mg (3.32 Å) and 2.6 Y–C (2.49 Å) bonds per nm², for the two new faces together.", "The slab is bare and stoichiometric. A learned potential (PET-OMat) chose its cut and starting positions, from which r²SCAN relaxed it. A reconstruction may have been missed, and no other thickness was tried."], "structure": {"cell": {"a": 4.98, "b": 14.435, "c": 5.033}, "sites": [["Y", "2a", 0, 0, 0], ["Y", "2c", 0.5, 0, 0.5], ["Y", "4i", 0, 0.3342, 0], ["Mg", "4j", 0, 0.1741, 0.5], ["C", "2b", 0.5, 0, 0]], "relaxed_in": "r²SCAN", "starting_structure": "a calculated one from the Open Quantum Materials Database", "slab": {"atoms": 42, "thickness_A": 14.1, "surface_cell": {"a": 5.03, "b": 15.27, "gamma": 90.0}}}, "values": {"surface_energy_J_per_m2": 1.13, "work_function_eV": 3.15, "tensile_surface_stress_averaged_over_directions_N_per_m": 0.6, "outer_atoms_move_out_from_slab_middle_A": {"Y": -0.22}}, "ground_state": {"method": "r²SCAN", "program": "dft", "energy_above_hull_meV_per_atom": 0, "magnetic_order": "none"}, "notes_on_the_results": {"notes": ["Another cut of this face gives 1.14 J/m², as the mean of its two sides.", "Another cut of this face gives 1.12 J/m², as the mean of its two sides."]}, "run_times": {"this_property": ["The learned potential PET-OMat, first guess at the structure, which DFT may not use (7 atoms): 20 s on 4 vCPUs (AMD EPYC).", "The learned potential PET-OMat, screening and relaxations of candidate slabs, 3 runs (at most 112 atoms): from 37 s (1 face) to 3.0 min (14 faces) on 16 vCPUs (Intel Xeon), summing to 4.5 min.", "r²SCAN relaxation in a fixed cell, 5 runs (cell with vacuum): from 13 s (14 atoms, 64 k-points, 4 steps) to 2.7 min (42 atoms, 20 k-points, 6 steps) on 16 vCPUs, summing to 5.5 min.", "r²SCAN single point, 10 runs: from 8 s (14 atoms, 121 k-points, cell with vacuum) to 66 s (14 atoms, 672 k-points) on 16 vCPUs, summing to 5.6 min.", "Together these used 4.2 vCPU-hours.", "These runs were for 5 cuts of its faces together."]}}